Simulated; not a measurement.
{"material": "Fm-3m Ir(111) on R-3m Bi₄Se₃(0001)", "family": "joints between two conductors", "design": {"substrate": "Bi4Se3", "film": "Ir", "fit": 1}, "method": "One abrupt interface between two stoichiometric slabs in vacuum, at 0 K, with the film strained to the substrate. Indices are on the axes of each space group's standard setting. Each crystal was relaxed beforehand in r²SCAN+rVV10 in VASP. The learned potential PET-MAD ranked its faces and endings, and with D3 chose the arrangement, and but for magnetic metals and some other magnets set the film's thinning and inner displacements and each slab's far face, which DFT holds as they are. r²SCAN+rVV10 in our DFT code (PAW, 480 eV, dipole correction) relaxed up to 6 Å on each side of the interface, and the same atoms of each slab alone, for up to three pairs of endings. The values are those of the pair with the highest work of separation less the cost of its two cuts, which is the potential's less what the bare slabs gain in DFT.", "check_against_measurements": {"summary": "The works were compared with published values for 30 pairs. The 6 pairs of solid elements, whose values rest on estimated surface energies, were 0.27 J/m² off (root mean square), but the 24 of a metal on a carbide, nitride or boride, mostly measured as liquid drops and then raised by 28% (the median by which the solid metals' calculated surface energies exceed their liquids' measured surface tensions), were 1.3 J/m² too high on average, and their differences hardly beat predicting none (1.15 against 1.26 J/m²). The work functions of 41 faces, nearly all of elements, were 0.31 eV off, and 0.11 eV too low on average. Works between other compounds, and the distance, are unchecked. About a fifth of the library was added after this comparison: most of its magnets, ordered alloys and semimetals, every crystal of over 24 atoms, and those with Pr, Nd or a noble gas.", "properties": {"work of separation": {"bar": "missed, with an error in a change of 1.18 J/m², against a bar of 0.45 and 1.44 for predicting no change", "least_change_taken_as_resolved": "1.45 J/m²"}, "contact potential": {"bar": "missed, with an error in a change of 0.41 eV, against a bar of 0.30 and 0.82 for predicting no change", "least_change_taken_as_resolved": "0.45 eV"}}}, "warnings": ["Nothing tests how far the two crystals would react in time, or whether this interface could be grown. Other faces, endings or oxygen contents can give very different values."], "caution": "Some of these results are doubtful; see the notes after them.", "substrate": {"formula": "Bi4Se3", "space_group": "R-3m", "lattice_lengths_A": [4.275, 4.275, 40.73], "face": "(0001)", "cells_in_the_ending": 1, "outer_planes_before_relaxing": "Bi, Bi at 1.7 Å", "on_the_relaxed_bare_face": "each element's outermost atom lies at a depth of 0.0 Å for Bi and 4.3 Å for Se", "bare_work_function_eV": 4.42}, "film": {"formula": "Ir", "space_group": "Fm-3m", "lattice_lengths_A": [3.833, 3.833, 3.833], "face": "(111)", "cells_in_the_ending": 1, "outer_planes_before_relaxing": "Ir, Ir at 2.2 Å", "note": "The lattice lengths are the unstrained crystal's, and the bare levels the strained film's.", "bare_work_function_eV": 5.55}, "fit": "7 cells of Ir(111) on 3 of Bi₄Se₃(0001), with [12-3] along [10-10], in 47.5 Å² and 63 atoms; the film is strained by +3.3% and +3.3% in the plane and −1.4% along its normal", "values": {"work_of_separation_J_per_m2": 1.72, "shortest_distance_across_A": 2.7, "contact_potential_eV": 1.13}, "standard_errors": {}, "definitions": {"work_of_separation_J_per_m2": "The energy to part the interface into two relaxed slabs, with the film still strained.", "shortest_distance_across_A": "The shortest distance between an atom of the substrate and one of the film.", "contact_potential_eV": "The film's work function less the substrate's, on the bare faces that join."}, "search": ["the learned potential PET-MAD, with D3's dispersion, relaxed 32 placings of 2 pairs of endings, and has a work of separation of 1.62 J/m² for this one", "Bi₄Se₃ ends, before relaxing and in one cell of its face, in Bi, Bi at 1.7 Å"], "other_endings": ["in the same DFT with Bi₄Se₃ ending in Se, Bi at 1.5 Å, which ranks 0.32 J/m² behind: contact potential +0.59 eV and work of separation 1.40 J/m², with a bare work function of 4.96 eV for Bi₄Se₃ and Ir–Se nearest across (its joined cell's furthest atom, of Se, moved 0.28 Å)"], "bonding": "shortest distance across 2.70 Å (Ir–Bi, the film's atom first); contacts within 1.17 times their covalent radii and 0.7 Å of both atoms' shortest: Ir–Bi 14.7 per nm² at 2.70–2.87 Å", "structure": {"cell_A": [[0.0, 7.404, 0.0], [-6.412, -3.702, 0.0], [0.0, 0.0, 38.4]], "symbols": "Se Bi Se Bi Se Bi Bi Se Bi Se Bi Se Bi Bi Se Bi Se Bi Se Bi Bi Ir Ir Ir Ir Ir Ir Ir Ir Ir Ir Ir Ir Ir Ir Ir Ir Ir Ir Ir Ir Ir Ir Ir Ir Ir Ir Ir Ir Ir Ir Ir Ir Ir Ir Ir Ir Ir Ir Ir Ir Ir Ir", "substrate_atoms": 21, "positions_from_the_learned_potential_A": [[-6.41, -3.7, 7.04], [-4.27, 2.47, 8.5], [-2.13, 1.24, 10.39], [-2.14, 3.7, 12.22], [-4.28, 2.45, 13.74], [-2.05, 1.3, 16.29], [-6.41, -3.7, 18.19], [-2.14, 3.71, 7.04], [-6.41, -1.23, 8.5], [-4.27, -2.46, 10.39], [-4.27, -0.0, 12.22], [-6.39, -1.23, 13.74], [-4.25, 4.84, 16.3], [-2.13, 3.7, 18.22], [-4.27, 0.0, 7.04], [-2.13, -1.23, 8.5], [-6.41, 1.24, 10.39], [-0.0, 7.4, 12.22], [-2.15, -1.22, 13.74], [-0.09, 4.97, 16.29], [-4.27, 0.01, 17.84], [-6.4, 3.71, 31.36], [-4.88, 4.24, 29.25], [-6.1, -2.11, 27.08], [-6.4, -3.69, 24.87], [-4.88, 4.24, 22.71], [-6.09, -2.1, 20.57], [-1.82, 5.29, 31.36], [-0.3, 5.82, 29.25], [-1.52, -0.52, 27.08], [-1.82, 5.29, 24.86], [-0.29, 5.82, 22.71], [-1.53, -0.52, 20.57], [-5.49, 1.06, 31.36], [-3.96, 1.59, 29.25], [-5.18, 2.65, 27.08], [-5.49, 1.07, 24.86], [-3.96, 1.58, 22.7], [-5.18, 2.65, 20.57], [-3.65, 3.18, 31.36], [-2.13, 3.71, 29.25], [-3.35, 4.77, 27.08], [-3.65, 3.19, 24.86], [-2.13, 3.71, 22.71], [-3.36, 4.78, 20.57], [-0.9, 2.65, 31.36], [-5.79, -0.52, 29.25], [-0.6, 4.24, 27.08], [-0.91, 2.65, 24.86], [-5.78, -0.52, 22.7], [-0.59, 4.24, 20.57], [-4.57, -1.58, 31.36], [-3.04, -1.05, 29.25], [-4.27, 0.01, 27.08], [-4.58, -1.58, 24.87], [-3.05, -1.05, 22.7], [-4.27, 0.01, 20.54], [-2.74, 0.53, 31.36], [-1.21, 1.06, 29.25], [-2.44, 2.12, 27.08], [-2.74, 0.53, 24.86], [-1.22, 1.06, 22.71], [-2.44, 2.11, 20.57]], "relaxed_positions_A": [[-6.41, -3.7, 7.04], [-4.27, 2.47, 8.5], [-2.13, 1.24, 10.39], [-2.14, 3.7, 12.22], [-4.28, 2.45, 13.76], [-2.06, 1.31, 16.29], [-6.4, -3.7, 18.21], [-2.14, 3.71, 7.04], [-6.41, -1.23, 8.5], [-4.27, -2.46, 10.39], [-4.27, 0.0, 12.22], [-6.39, -1.23, 13.76], [-4.24, 4.83, 16.28], [-2.12, 3.71, 18.23], [-4.27, 0.0, 7.04], [-2.13, -1.23, 8.5], [-6.41, 1.24, 10.39], [0.0, 7.4, 12.22], [-2.14, -1.22, 13.76], [-0.09, 4.97, 16.28], [-4.27, -0.0, 17.85], [-6.41, 3.71, 31.34], [-4.88, 4.24, 29.23], [-6.1, -2.11, 27.06], [-6.4, -3.7, 24.87], [-4.87, 4.24, 22.7], [-6.09, -2.1, 20.56], [-1.83, 5.29, 31.34], [-0.3, 5.82, 29.23], [-1.52, -0.52, 27.06], [-1.82, 5.29, 24.86], [-0.3, 5.82, 22.7], [-1.53, -0.52, 20.57], [-5.49, 1.06, 31.34], [-3.96, 1.59, 29.23], [-5.19, 2.65, 27.06], [-5.49, 1.07, 24.86], [-3.97, 1.6, 22.69], [-5.18, 2.64, 20.56], [-3.66, 3.18, 31.34], [-2.13, 3.71, 29.23], [-3.36, 4.77, 27.06], [-3.65, 3.19, 24.86], [-2.13, 3.71, 22.69], [-3.36, 4.78, 20.56], [-0.91, 2.65, 31.34], [-5.8, -0.52, 29.23], [-0.61, 4.24, 27.06], [-0.91, 2.65, 24.86], [-5.8, -0.53, 22.69], [-0.59, 4.23, 20.56], [-4.57, -1.58, 31.34], [-3.05, -1.05, 29.23], [-4.27, 0.01, 27.06], [-4.57, -1.58, 24.86], [-3.04, -1.05, 22.69], [-4.27, 0.01, 20.54], [-2.74, 0.53, 31.34], [-1.22, 1.06, 29.23], [-2.44, 2.12, 27.06], [-2.74, 0.54, 24.86], [-1.22, 1.07, 22.7], [-2.45, 2.11, 20.56]], "largest_force_eV_per_A": 0.012}, "notes_on_the_results": {"warnings": ["Bi₄Se₃ has few states at its Fermi level, which its faces, strain or doping can therefore move, and it's calculated without spin–orbit coupling."]}, "run_times": ["structure search with the learned potential PET-MAD and D3 (63 atoms): 105 s on 16 vCPUs (AMD EPYC).", "r²SCAN+rVV10 relaxation of a slab in our DFT code, 5 runs (21 to 63 atoms): 29 to 306 s each on 16 vCPUs (AMD EPYC, Intel Xeon).", "r²SCAN+rVV10 single point of a slab in our DFT code, 2 runs (63 atoms): 194 to 653 s each on 60 vCPUs (AMD EPYC, Intel Xeon).", "r²SCAN+rVV10 single point of a slab in our DFT code, 3 runs (21 to 42 atoms): 32 to 107 s each on 16 vCPUs (AMD EPYC)."]}